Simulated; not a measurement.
{"film": "Co", "face": "Co(0001)", "precursor": "CoCp(CO)2", "co_reactants": ["CH3OH"], "abbreviations": {"CpH": "cyclopentadiene, C5H6", "Cp": "cyclopentadienyl, C5H5"}, "about": "A calculated cycle of thermal atomic layer deposition (ALD), in growth on one face of the film itself, so it says nothing of nucleation on another material. Its values are calculated, and use a measurement only where they say so. The precursor and the process may never have been tried, and volatility wasn't calculated. * marks an adsorbed species, (g) a gas and (s) a solid. Formulas show which atoms are joined, and no multiple bonds.", "caveat": "In rev-vdW-DF2's tests of this slab with Cl, CO and an adatom, a finer k-mesh than the energies' moved an energy of adsorption by up to 0.02 eV (1.2%), a wider cell (where the site was the same) by 0.01 eV (0.7%), and more held layers by 0.02 eV (0.9%), where the percentages are of those energies' mean size. r²SCAN+rVV10 makes the clean slab a stronger magnet than rev-vdW-DF2 does (1.80 μB an atom against 1.67), and can stand apart on it: counted from CH₄ and H₂, it puts a C atom 0.67 eV higher, against at most 0.13 on the pure metals without spin.", "series": ["Thermal ALD on Co(0001) with CH3OH, in which the metal's precursor changes", "Thermal ALD on Co(0001) from CoCp(CO)2, in which the co-reactant changes", "Thermal ALD from CoCp(CO)2 and CH3OH, in which the film or its face changes"], "conditions": "CoCp(CO)2 at 10 Pa for 2 s, then CH3OH at 100 Pa for 10 s, each followed by 5 s in vacuum.", "method": {"slab": "The slab was cut from the crystal at rev-vdW-DF2's lattice (a = 2.478, c = 4.003 Å), and is 6.0 Å thick, with its lowest 50% of atoms held. It's a magnet in rev-vdW-DF2, with up to 1.7 μB on an atom, and the learned potentials that proposed its structures take no spin.", "dft": "Plane-wave PAW DFT in our DFT code. Each adsorbed fragment and each step was calculated alone on a slab about 11 to 14 Å wide. Learned potentials proposed poses and paths, and rev-vdW-DF2 gave the structures and the adsorbates' harmonic vibrations. r²SCAN+rVV10, optB88-vdW and RPBE are single points on those. optB88-vdW is close kin to rev-vdW-DF2, so their agreement shows little. RPBE has no dispersion, and can leave a molecule unbound on those structures, which acts as a false barrier to its landing, so its kinetics means little for bulky precursors.", "network": "The steps were listed by rule: the loss of each ligand, the scissions of small fragments, chosen transfers of H and of ligands, and the ways to volatile products. A step outside that list may be faster. A metal complex or silane that any of our cycles doses is taken only in the pose in which it lands, even where a step makes it on the face. Some have a form that is lower by 0.2 to about 2 eV, so such a step can be far too slow. A larger ligand breaks down only by the one or two routes that a rough search with the learned potential PET-MAD found easiest, and takes H in one order. That choice matters: for one Ru precursor, adding other cycles' carbon fragments cut the growth 7 to 600 times, and the precursor's own deposition thousands of times.", "rates": "Harmonic transition-state theory, on the adsorbates' own modes less a saddle's lowest, with those under 50 cm⁻¹ raised to that, and ideal gases with their full entropy. There's no tunnelling, and equivalent paths count once. Diffusion and a molecule's landing in its adsorbed state are assumed to have no barrier. An atom joins or leaves a solid, with no barrier, as a bare adatom. On a flat face a lone one usually lies well above the solid, so the last ligand may leave more easily at a real step or island. A metal atom can also do so with one of the face's O, as at a kink, and in a further run with one halogen. Either can give etching, which may or may not be real. Where DFT's layers of a compound film's own elements, or of Al or Zn, gather into islands, atoms also pass straight between those and the solids, which can speed etching as well as growth, though a step's values are a lone adatom's. Other atoms first have to leave theirs.", "simulation": "Our own mean-field rate equations, with 15 sites a nm² and nothing fitted to measurements, ran from the clean face for up to 100 cycles. Residues can go on building up for thousands, so even a growth that isn't marked as still changing may later fall, or stop. By-products never return, one with a metal, Si or B but no C or H leaves no faster than its vapour pressure in that functional allows (where it isn't also a reactant, and the calculated solids and 100 Pa of O2 can make it up; RPBE's is often many powers of ten above the others', and can give false etching), and the face keeps its structure. In a cycle, residues stay on top and block the face, and a solid that their chemical potentials favour is only noted. The precursor was also run by itself, on the steps that all its cycles on this face share, and once more with its metal's carbides, nitrides, oxides and phosphides free to grow and one atomic layer of the film within reach. Any carbon of its own can also become graphite, with no barrier, in a third such run, and in no other. In those three its own O, and its N except on a nitride, are crowded as its other fragments are. No other solid has a surface of its own, so the model can miss the growth of an oxide that ends a real window. The cycles ended sooner only where they repeated exactly, or were very slow to integrate. Any others are marked as still changing if their deposit varied by over 5% plus 0.005 atoms a nm² in the last 30, unless they swing. A swing's mean can depend on the time steps. Bare foreign adatoms that are under 1e-20 a site name no solid, unless the face also holds islands of them, or bare carbon chains.", "crowding": "A fragment's binding weakens as in DFT's layers of it, or of one with the same two or more atoms other than H, and steeply beyond the densest, which a small cell can make too sharp for a large ligand. Any other, and NH3, is raised by the layer's spreading pressure times its van der Waals footprint, and if it's volatile by at most its binding. Any attraction in DFT's layers is left out, unless single atoms gather into islands. A gas with a calculated vapour pressure counts as volatile above 1e-4 Pa, a sharp switch that can itself start or stop the growth. Only this cycle's own layers lend their curves, so another cycle on this face may crowd the same fragment differently. A molecule that may lie on top of the layer takes almost no room, so one that evaporates slowly can pile up past a layer. A metal complex's saddle is raised as its reactants are, and any other by the mean of its two sides. There are no hydrogen bonds between unlike species, so NH3 and H2O are hindered too much. In 5678 of our rev-vdW-DF2 calculations of a fragment or a saddle in a layer of another, made after this rule was chosen, the mean rise was 0.52 eV, and 0.80 eV by this rule, whose mean error was 0.50 eV (77% of the rises' mean size). 40% of those layers were of O, CO, Cl or F, and 75% on pure metals. A full layer can jam, since a step's products need their whole size in it, which can give a false lack of growth. Growth can be very sensitive to those sizes: making one residue 7% smaller cut one cycle's a hundredfold, and giving fragments that differ only in H their own sizes, in place of one, moved some onsets by over 200 K, in several functionals alike. The model also assumes that H crowds only H, that bare metal atoms crowd only each other, that a co-reactant's own O, N, halogen, Si, B, Al or Zn species crowd only each other (but for O beside a halide or oxide precursor), and that all the rest crowd each other. In DFT's layers those groups do crowd each other. The assumption stands in for a real layer's defects and for reactions on top of it, so the groups' amounts can add up to more than a real face holds. One further run has a single group. Where a layer was calculated in two cells, and its lone fragment binds more strongly in the wider one than in the narrower, that gain is left out, as is any smaller repulsion."}, "checks_against_measurements": ["This model missed our pass mark against published processes (70% of each outcome right, and temperatures within 50 K, better than guessing their median and 75% in order). So did an earlier version, whose cases guided its changes. It ran at its own doses, on flat faces, and is fitted to no case, but wasn't built blind to any. Growth counted, self-limited or not, at any temperature that the paper tried, unless one foreign solid stayed favoured. The figures are rev-vdW-DF2's. Its new cases are too few for a pass. Of 6 processes that grew the metal, it grew it in 3, but all of those are just old cases with one more dose. In 6 that grew an oxide or a nitride, it grew no metal, but nothing else either. For 7 precursors, its temperatures of decomposition were a mean 219 K from the published ones (42% of the absolute temperature; +162 K with its sign), or 120 K (23%; +40 K) if their carbon can become graphite, against 85 K for guessing their median. Many of the published ones are only upper bounds, and one is disputed. On the old cases, which are no test of the changes, it grew the metal in 19 of the 24 that did (RPBE in 4, and rev-vdW-DF2 in 2 if every adsorbate crowds every other), and wrongly in 3 of the 11 that didn't. It was off by 78 K (16%; +58 K) in 18 lowest reported temperatures of growth, against 47 K for guessing, and by 267 K (50%; +255 K) in 8 of decomposition, or 126 K (24%; +37 K) with graphite, against 86 K. Temperatures outside 50 to 650 °C count as those ends, and without graphite 9 of the 15 precursors didn't decompose below 650 °C. Most of the processes that grew the metal burn the ligands of Ru, Rh or Ir, and none confirms the model's growth from a chloride, or of a silicide or an aluminide.", "The model also missed our pass mark on published processes for Co, Cu, Ni, Pt, W and four nitrides, with no silicide or aluminide among them. They were listed beforehand, but the model was then changed after runs on closely related cycles, and a few weren't calculated. In rev-vdW-DF2 it grew the metal in 13 of 15 that did (7 if every adsorbate crowds every other, and 4 in RPBE), though two of those were only a Cu precursor's own decomposition. The count stayed at 13 until more of nitrogen's steps were added, which made it 14, but that came after these results had been seen, so the gain is no test. It grew the metal in just 2 of 12 more that had been set aside as poorer tests. It grew a conducting nitride in 2 of 10 that did, and only from 450 °C. Of 28 that gave an oxide, another nitride or nothing, it wrongly grew the conductor in 11 (4 with that crowding), and nothing in 14. With O₂ or O₃ as the only co-reactant, all 12 processes of Co, Cu, Ni and W really gave oxides, but it gave the metal in 7. It was off by a mean 122 K (23% of the absolute temperature; +89 K with its sign) in 11 lowest reported temperatures of growth, most of all on the nitrides, against 79 K for guessing their median. In 11 temperatures of decomposition, many only bounds and none on Cu or Ni, it was off by 264 K (51%; +264 K), or 135 K (26%; +84 K) with graphite, against 66 K. Those figures count as 650 °C the 2 that didn't grow below that, and the 7 that didn't decompose (1 with graphite).", "Against the tabulated enthalpies of 26 whole reactions of 12 precursors (halides, carbonyls and RuO₄), for each molecule of precursor, the mean absolute error was 1.57 eV (47% of the mean size) in rev-vdW-DF2, 1.59 (47%) in r²SCAN+rVV10, 1.94 (57%) in optB88-vdW and 1.76 (52%) in RPBE. Every one was too far uphill in every method, so the methods' spread doesn't show this error. VASP repeated three of them in all but RPBE, and was a further 0.05 to 0.36 eV uphill (2% to 13% of the error). In rev-vdW-DF2, 93 differences between them of over 0.3 eV (5.1 on average) were 15% off, and 95% had the right sign. So rev-vdW-DF2 missed our pass mark (0.5 eV and 15%). For 3 that burn two precursors' ligands, the mean absolute error was 5.53 eV (8.9% of the mean size) in rev-vdW-DF2, 4.46 (7.1%) in r²SCAN+rVV10, 5.67 (9.1%) in optB88-vdW and 4.88 (7.8%) in RPBE. So rev-vdW-DF2 missed our pass mark (the same).", "Against 15 barriers of small molecules on Ru, Rh, Ir and NiAl, derived from measurements (three are those of functionals that match molecular beams, one of them RPBE), the mean absolute error was 0.41 eV (46% of the mean size) in rev-vdW-DF2, 0.50 (55%) in r²SCAN+rVV10, 0.35 (39%) in optB88-vdW and 0.16 (18%) in RPBE. On average rev-vdW-DF2 put the 7 from the gas 0.56 eV (77%) too low, the 5 splittings on the surface 0.29 eV (31%) too low and the 3 recombinations 0.28 eV (22%) too high. In rev-vdW-DF2, 29 differences between them of over 0.2 eV (0.87 on average) were 58% off, and 86% had the right sign. So rev-vdW-DF2 missed our pass mark (0.2 eV and 25%, with differences under 50% off and 85% right in sign). RPBE met it. Trends between faces are barely tested. No measured case had a halogen, a precursor or a large ligand, or was on Mo or a silicide.", "Against 9 binding energies of H, O and small molecules on Ru, Rh and Ir, derived from measurements, the mean absolute error was 0.33 eV (29% of the mean size) in rev-vdW-DF2, 0.49 (43%) in r²SCAN+rVV10, 0.33 (29%) in optB88-vdW and 0.29 (25%) in RPBE. In rev-vdW-DF2, all of them were too strong. RPBE's error is mostly that of NH₃ and two alkanes, which it binds too weakly or not at all. In rev-vdW-DF2, 7 differences between them of over 0.2 eV (0.61 on average) were 25% off, and 100% had the right sign. So rev-vdW-DF2 missed our pass mark (0.2 eV and 25%, with differences under 50% off and 85% right in sign). Trends between faces are barely tested. No measured case had a halogen, a precursor or a large ligand, or was on Mo or a compound."], "this_network": {"fragments": 70, "steps": {"with a saddle": 93, "with no saddle on their lowest proposed path": 2, "with an estimated top": 4}, "layers": 12}, "how_steps_are_given": "Each functional's list is the reaction energy and the barrier (electronic, in eV), and log10 of the rate constant per second at 200, 300 and 400 °C. All are for the bare face, and count from reactants that lie apart, so crowding changes them. A rate is the constant times each reactant's coverage, and a landing's is for one site at its dose's pressure. The bonds and the prefactor are rev-vdW-DF2's, and the prefactor goes with the electronic barrier at 300 °C. The lists of fastest steps rank only scissions, chosen transfers and desorption, and not additions or most other reverse steps, which may be faster.", "cycle": {"simulation": "rev-vdW-DF2's at 400 °C", "outcome": "no growth of Co, with solid C favoured", "route": "A closed route for one unit of film, which doesn't run at any useful rate. It's pieced together from the commonest steps in any of that simulation's cycles, with a preference for taking up a co-reactant and for ordinary by-products.", "net": {"reaction": "CoCp(CO)2(g) + 1/2 CH3OH(g) → Co(s) + CpH(g) + 1/2 HCHO(g) + 2 CO(g)", "electronic energy, and free energy at 200, 300 and 400 °C with each gas at 1 bar, in eV": {"rev-vdW-DF2": [2.33, 0.75, 0.46, 0.17], "r²SCAN+rVV10": [2.35, 0.76, 0.47, 0.19], "optB88-vdW": [2.23, 0.64, 0.35, 0.07], "RPBE": [2.02, 0.44, 0.15, -0.14]}, "agreement": "The functionals agree on the sign at 300 °C, where they differ by up to 0.32 eV, or 90% of its mean size.", "by_other_methods": {"about": "Enthalpy at 298 K, partly from measurement. The gases and the solid's free atoms are in each method, in Gaussians, with rev-vdW-DF2's vibrations. The atoms condense by their elements' measured enthalpies of sublimation (CRC Handbook, 2000), and a compound forms from its elements in rev-vdW-DF2. It has no spin–orbit coupling, whose lowering of a heavy atom would put deposition further downhill. No rate or simulation uses it. Against the tabulated enthalpies of 12 reductions of gaseous halides and oxides by H₂, the mean absolute error was 0.46 eV (20% of the mean size) in ωB97M-V, 0.55 (23%) in ωB97M(2) and 0.35 (15%) in CCSD(T). So ωB97M-V missed our pass mark (0.5 eV and 15%). On the 26 reactions by which the slabs' methods were checked, the mean absolute error was 0.72 eV (21% of the mean size) in ωB97M-V, 0.85 (25%) in ωB97M(2) and 0.32 (9.4%) in CCSD(T). On the 3 that burn ligands, the mean absolute error was 1.68 eV (2.7% of the mean size) in ωB97M-V, 1.68 (2.7%) in ωB97M(2) and 0.32 (2.1%) in CCSD(T) (on the 1 that gave a value). No scored case had Rh or Ir. The double hybrid ωB97M(2) can break down on Ni and Co complexes: it gives 4.0 eV for Ni(CO)4 → Ni + 4 CO, over twice CCSD(T)'s 1.9. No scored case had Co.", "enthalpy_at_25_°C_eV": {"ωB97M-V": 0.37, "ωB97M(2)": 3.46}}}, "doses": [{"dose": "CoCp(CO)2", "sum": "CoCp(CO)2(g) + CCHCC* → Co(s) + CpH(g) + 2 CO(g) + 4 C*", "steps": [{"step": "CoCp(CO)2(g) → CoCp(CO)2*", "rev-vdW-DF2": [-2.57, 0.0, 3.8, 3.7, 3.7], "r²SCAN+rVV10": [-2.7, 0.0, 3.8, 3.7, 3.7], "optB88-vdW": [-2.45, 0.0, 3.8, 3.7, 3.7], "RPBE": [-0.46, 0.0, 2.6, 1.9, 1.4]}, {"step": "CoCp(CO)2* → CoCp(CO)* + CO*", "rev-vdW-DF2": [-0.28, 0.16, 11.4, 11.7, 11.9], "r²SCAN+rVV10": [-0.15, 0.21, 10.9, 11.3, 11.5], "optB88-vdW": [-0.33, 0.13, 11.7, 12.0, 12.1], "RPBE": [-0.56, 0.12, 11.9, 12.1, 12.2], "bonds_at_the_saddle": "Co–C 2.24 Å", "log10_prefactor": 13.1}, {"step": "CoCp(CO)* → Co(Cp)* + CO*", "rev-vdW-DF2": [0.2, 0.35, 9.2, 9.9, 10.4], "r²SCAN+rVV10": [0.2, 0.41, 8.5, 9.3, 9.9], "optB88-vdW": [0.16, 0.29, 9.8, 10.4, 10.8], "RPBE": [0.03, 0.27, 10.1, 10.6, 11.0], "bonds_at_the_saddle": "Co–C 2.51 Å", "log10_prefactor": 13.0}, {"step": "Co(Cp)* → Co* + (Cp)*", "rev-vdW-DF2": [0.11, 0.52, 7.3, 8.1, 8.6], "r²SCAN+rVV10": [0.1, 0.55, 7.0, 7.9, 8.5], "optB88-vdW": [0.24, 0.66, 5.8, 6.9, 7.6], "RPBE": [0.72, -0.3, 1.8, 3.3], "bonds_at_the_saddle": "Co–C 2.63 Å", "log10_prefactor": 12.6}, {"step": "CCHCC* → CHC* + C2*", "rev-vdW-DF2": [0.23, 1.18, 1.1, 3.3, 4.8], "r²SCAN+rVV10": [0.07, 1.17, 1.2, 3.4, 4.9], "optB88-vdW": [0.24, 1.2, 0.9, 3.1, 4.6], "RPBE": [0.28, 1.25, 0.4, 2.7, 4.3], "bonds_at_the_saddle": "C–C 1.99 Å", "log10_prefactor": 13.7}, {"step": "CHC* → C2* + H*", "rev-vdW-DF2": [0.48, 1.22, 1.7, 3.8, 5.3], "r²SCAN+rVV10": [0.34, 1.28, 1.1, 3.3, 4.9], "optB88-vdW": [0.49, 1.25, 1.4, 3.5, 5.1], "RPBE": [0.53, 1.31, 0.8, 3.1, 4.7], "bonds_at_the_saddle": "C–H 1.69 Å", "log10_prefactor": 14.6}, {"step": "(Cp)* + H* → CpH*", "rev-vdW-DF2": [0.6, 0.84, 3.9, 5.5, 6.6], "r²SCAN+rVV10": [0.61, 0.91, 3.1, 4.8, 6.0], "optB88-vdW": [0.55, 0.88, 3.5, 5.1, 6.3], "RPBE": [0.48, 0.85, 3.7, 5.3, 6.5], "bonds_at_the_saddle": "C–H 1.42 Å", "log10_prefactor": 12.8}, {"step": "CpH* → CpH(g)", "rev-vdW-DF2": [1.7, 1.7, -0.3, 2.8, 4.9], "r²SCAN+rVV10": [1.83, 1.83, -1.7, 1.6, 3.9], "optB88-vdW": [1.56, 1.56, 1.2, 4.0, 6.0], "RPBE": [0.16, 0.16, 13.0, 13.1, 13.1], "log10_prefactor": 17.7}, {"step": "C2* → 2 C*", "times": "2", "rev-vdW-DF2": [0.29, 1.45, -2.0, 0.7, 2.5], "r²SCAN+rVV10": [1.29, 2.15, -9.4, -5.5, -2.7], "optB88-vdW": [0.31, 1.49, -2.4, 0.3, 2.2], "RPBE": [0.58, 1.64, -4.0, -1.0, 1.1], "bonds_at_the_saddle": "C–C 1.90 Å", "log10_prefactor": 13.4}, {"step": "CO* → CO(g)", "times": "2", "rev-vdW-DF2": [1.79, 1.79, -2.8, 0.4, 2.6], "r²SCAN+rVV10": [1.69, 1.69, -1.8, 1.2, 3.3], "optB88-vdW": [1.71, 1.71, -2.0, 1.0, 3.2], "RPBE": [1.22, 1.22, 3.2, 5.3, 6.8], "log10_prefactor": 16.1}, {"step": "Co* → Co(s)", "reaction_energy_eV": {"rev-vdW-DF2": -1.03, "r²SCAN+rVV10": -0.95, "optB88-vdW": -0.98, "RPBE": -0.94}}]}, {"dose": "CH3OH", "sum": "1/2 CH3OH(g) + 4 C* → CCHCC* + 1/2 HCHO(g)", "steps": [{"step": "CH3OH(g) → CH3OH*", "times": "1/2", "rev-vdW-DF2": [-0.57, 0.0, 5.2, 5.1, 5.1], "r²SCAN+rVV10": [-0.7, 0.0, 5.2, 5.1, 5.1], "optB88-vdW": [-0.61, 0.0, 5.2, 5.1, 5.1], "RPBE": [0.0, 0.0, 1.6, 1.8, 2.0]}, {"step": "CH3OH* → CH3O* + H*", "times": "1/2", "rev-vdW-DF2": [-0.81, 0.79, 6.4, 7.6, 8.4], "r²SCAN+rVV10": [-1.05, 0.79, 6.4, 7.6, 8.4], "optB88-vdW": [-0.78, 0.85, 5.9, 7.1, 8.0], "RPBE": [-0.53, 0.97, 4.6, 6.1, 7.1], "bonds_at_the_saddle": "O–H 1.30 Å", "log10_prefactor": 14.6}, {"step": "CH3O* → HCHO* + H*", "times": "1/2", "rev-vdW-DF2": [0.34, 0.9, 4.8, 6.2, 7.2], "r²SCAN+rVV10": [0.46, 0.94, 4.4, 5.9, 6.9], "optB88-vdW": [0.48, 1.0, 3.7, 5.3, 6.5], "RPBE": [0.56, 1.06, 3.1, 4.8, 6.0], "bonds_at_the_saddle": "C–H 1.54 Å", "log10_prefactor": 14.1}, {"step": "HCHO* → HCHO(g)", "times": "1/2", "rev-vdW-DF2": [1.11, 1.11, 5.7, 7.7, 9.0], "r²SCAN+rVV10": [1.34, 1.34, 3.2, 5.6, 7.3], "optB88-vdW": [1.03, 1.03, 6.6, 8.4, 9.6], "RPBE": [0.25, 0.25, 13.0, 13.1, 13.1], "log10_prefactor": 17.4}, {"step": "2 C* → C2*", "times": "2", "rev-vdW-DF2": [-0.29, 1.16, 1.1, 3.2, 4.8], "r²SCAN+rVV10": [-1.29, 0.87, 4.3, 5.9, 7.0], "optB88-vdW": [-0.31, 1.18, 0.9, 3.1, 4.6], "RPBE": [-0.58, 1.06, 2.2, 4.2, 5.5], "bonds_at_the_saddle": "C–C 1.90 Å", "log10_prefactor": 13.5}, {"step": "C2* + H* → CHC*", "rev-vdW-DF2": [-0.48, 0.74, 5.9, 7.3, 8.3], "r²SCAN+rVV10": [-0.34, 0.94, 3.8, 5.6, 6.8], "optB88-vdW": [-0.49, 0.76, 5.7, 7.1, 8.1], "RPBE": [-0.53, 0.78, 5.5, 7.0, 8.0], "bonds_at_the_saddle": "C–H 1.69 Å", "log10_prefactor": 13.9}, {"step": "CHC* + C2* → CCHCC*", "rev-vdW-DF2": [-0.23, 0.95, 2.9, 4.7, 5.9], "r²SCAN+rVV10": [-0.07, 1.1, 1.3, 3.3, 4.8], "optB88-vdW": [-0.24, 0.97, 2.7, 4.5, 5.8], "RPBE": [-0.28, 0.98, 2.6, 4.4, 5.7], "bonds_at_the_saddle": "C–C 1.99 Å", "log10_prefactor": 13.0}]}]}, "competing_reactions": {"fastest_steps_of_each_reactant_and_ligand": {"CoCp(CO)2*": [{"step": "CoCp(CO)2* → CoCp(CO)* + CO*", "values": "as above"}, {"step": "CoCp(CO)2* → Co(cyclo[CCHCHCHCH])(CO)2* + H*", "rev-vdW-DF2": [-0.09, 0.84, 5.9, 7.3, 8.2], "r²SCAN+rVV10": [-0.01, 0.93, 5.1, 6.5, 7.6], "optB88-vdW": [0.01, 0.95, 4.8, 6.3, 7.4], "RPBE": [0.47, 1.12, 3.0, 4.9, 6.1], "bonds_at_the_saddle": "C–H 1.59 Å", "log10_prefactor": 14.7}, {"step": "CoCp(CO)2* → Co(CO)2* + (Cp)*", "note": "Its top isn't a converged saddle, but is held where a learned potential's was.", "rev-vdW-DF2": [-0.07, 1.1, 3.2, 4.6], "r²SCAN+rVV10": [0.06, 1.29, 0.4, 2.6, 4.2], "optB88-vdW": [-0.01, 1.28, 0.5, 2.7, 4.3], "RPBE": [0.21, 1.73, -4.3, -1.2, 0.9], "log10_prefactor": 13.9}, {"step": "CoCp(CO)2* → CoCp(CO)2(g)", "rev-vdW-DF2": [2.57, 2.57, -8.3, -3.6, -0.3], "r²SCAN+rVV10": [2.7, 2.7, -9.7, -4.7, -1.3], "optB88-vdW": [2.45, 2.45, -7.0, -2.5, 0.6], "RPBE": [0.46, 0.46, 13.0, 13.1, 13.1], "log10_prefactor": 19.0}], "CH3OH*": [{"step": "CH3OH* → CH3OH(g)", "rev-vdW-DF2": [0.57, 0.57, 10.5, 11.3, 11.9], "r²SCAN+rVV10": [0.7, 0.7, 9.1, 10.2, 10.9], "optB88-vdW": [0.61, 0.61, 10.0, 11.0, 11.6], "RPBE": [0.0, 0.0, 13.0, 13.1, 13.1], "log10_prefactor": 16.4}, {"step": "CH3OH* → CH3O* + H*", "values": "as above"}, {"step": "CH3OH* → CH2OH* + H*", "rev-vdW-DF2": [0.03, 0.86, 4.4, 5.7, 6.7], "r²SCAN+rVV10": [-0.05, 0.94, 3.6, 5.0, 6.1], "optB88-vdW": [0.16, 0.97, 3.3, 4.8, 5.9], "RPBE": [0.41, 1.14, 1.5, 3.3, 4.6], "bonds_at_the_saddle": "C–H 1.52 Å", "log10_prefactor": 13.3}], "(Cp)*": [{"step": "(Cp)* → CHCHCHCHCH*", "rev-vdW-DF2": [0.26, 0.79, 4.8, 6.2, 7.1], "r²SCAN+rVV10": [0.16, 0.94, 3.3, 4.9, 6.0], "optB88-vdW": [0.36, 0.86, 4.1, 5.6, 6.6], "RPBE": [0.47, 0.93, 3.3, 4.9, 6.1], "bonds_at_the_saddle": "C–C 2.02 Å", "log10_prefactor": 13.1}, {"step": "(Cp)* → cyclo[CCHCHCHCH]* + H*", "rev-vdW-DF2": [0.62, 1.12, 3.0, 4.9, 6.2], "r²SCAN+rVV10": [0.69, 1.36, 0.4, 2.7, 4.4], "optB88-vdW": [0.66, 1.16, 2.5, 4.5, 5.8], "RPBE": [0.69, 1.21, 2.0, 4.0, 5.5], "bonds_at_the_saddle": "C–H 1.81 Å", "log10_prefactor": 14.7}], "CO*": [{"step": "CO* → CO(g)", "values": "as above"}, {"step": "CO* → C* + O*", "rev-vdW-DF2": [0.54, 2.28, -11.9, -7.7, -4.8], "r²SCAN+rVV10": [0.79, 2.39, -13.0, -8.7, -5.6], "optB88-vdW": [0.55, 2.31, -12.1, -7.9, -5.0], "RPBE": [0.97, 2.62, -15.5, -10.7, -7.3], "bonds_at_the_saddle": "C–O 1.80 Å", "log10_prefactor": 12.4}]}, "the_precursor_alone": {"about": "One dose and purge of the precursor on the clean face at 400 °C, in rev-vdW-DF2's simulation.", "gases_given_off_less_taken_up_per_nm2": {"CO(g)": 6.7, "H2(g)": 6.7, "CoCp(CO)2(g)": -3.4, "C2H2(g)": 0.14, "CpH(g)": 0.016}, "left_on_each_nm2": {"C*": 4.0, "CCHCC*": 3.1}, "one_of_its_routes": "CoCp(CO)2(g) → Co(s) + CCHCC* + 2 CO(g) + 2 H2(g) + C*", "steps": [{"step": "CoCp(CO)2(g) → CoCp(CO)2*", "values": "as above"}, {"step": "CoCp(CO)2* → CoCp(CO)* + CO*", "values": "as above"}, {"step": "CoCp(CO)* → Co(Cp)* + CO*", "values": "as above"}, {"step": "Co(Cp)* → Co* + (Cp)*", "values": "as above"}, {"step": "(Cp)* → CHCHCHCHCH*", "values": "as above"}, {"step": "CHCHCHCHCH* → CHCHCHCHC* + H*", "rev-vdW-DF2": [-0.18, 0.32, 10.5, 11.0, 11.4], "r²SCAN+rVV10": [0.11, 0.69, 6.6, 7.8, 8.6], "optB88-vdW": [-0.21, 0.32, 10.5, 11.0, 11.4], "RPBE": [-0.18, 0.37, 10.0, 10.6, 11.0], "bonds_at_the_saddle": "C–H 1.63 Å", "log10_prefactor": 13.9}, {"step": "CHCHCHCHC* → CHCHCCHC* + H*", "rev-vdW-DF2": [0.07, 0.57, 8.5, 9.3, 9.9], "r²SCAN+rVV10": [0.12, 0.66, 7.5, 8.5, 9.2], "optB88-vdW": [0.15, 0.66, 7.5, 8.5, 9.2], "RPBE": [0.22, 0.74, 6.7, 7.8, 8.6], "bonds_at_the_saddle": "C–H 1.63 Å", "log10_prefactor": 14.3}, {"step": "CHCHCCHC* → CHCCHC* + CH*", "rev-vdW-DF2": [0.11, 1.13, 1.8, 3.9, 5.3], "r²SCAN+rVV10": [0.35, 1.35, -0.5, 1.9, 3.6], "optB88-vdW": [0.16, 1.21, 1.0, 3.2, 4.7], "RPBE": [0.17, 1.21, 0.9, 3.1, 4.7], "bonds_at_the_saddle": "C–C 1.97 Å", "log10_prefactor": 13.8}, {"step": "CHCCHC* → CCHCC* + H*", "rev-vdW-DF2": [0.37, 1.17, 2.4, 4.4, 5.8], "r²SCAN+rVV10": [0.25, 1.31, 0.9, 3.1, 4.7], "optB88-vdW": [0.38, 1.19, 2.2, 4.2, 5.6], "RPBE": [0.41, 1.26, 1.5, 3.6, 5.1], "bonds_at_the_saddle": "C–H 1.69 Å", "log10_prefactor": 14.7}, {"step": "CO* → CO(g)", "times": "2", "values": "as above"}, {"step": "CH* → C* + H*", "rev-vdW-DF2": [0.28, 1.03, 3.3, 5.1, 6.3], "r²SCAN+rVV10": [0.4, 1.22, 1.3, 3.4, 4.9], "optB88-vdW": [0.33, 1.09, 2.7, 4.5, 5.9], "RPBE": [0.44, 1.2, 1.6, 3.6, 5.1], "bonds_at_the_saddle": "C–H 1.66 Å", "log10_prefactor": 14.2}, {"step": "2 H* → H2*, with no saddle by assumption", "times": "2", "note": "Many starts of H2* fell apart as they relaxed on the learned potential PET-MAD, so the simulation lets it split and rejoin with no saddle, beside any path that has one. DFT didn't test that.", "reaction_energy_eV": {"rev-vdW-DF2": 0.81, "r²SCAN+rVV10": 0.94, "optB88-vdW": 0.78, "RPBE": 0.78}}, {"step": "H2* → H2(g)", "times": "2", "rev-vdW-DF2": [0.29, 0.29, 11.6, 12.0, 12.3], "r²SCAN+rVV10": [0.34, 0.34, 11.0, 11.6, 11.9], "optB88-vdW": [0.22, 0.22, 12.4, 12.7, 12.9], "RPBE": [0.02, 0.02, 13.0, 13.1, 13.1], "log10_prefactor": 14.6}, {"step": "Co* → Co(s)", "values": "as above"}]}, "by_thermodynamics": {"about": "Each reactant's most favourable overall reaction by itself or with the film, whatever its rate, among the calculated solids and this network's gases, by rev-vdW-DF2's free energy at 300 °C.", "CoCp(CO)2": {"reaction": "CoCp(CO)2(g) → Co(s) + 19/4 C(s) + CO2(g) + 5/4 CH4(g)", "electronic energy, and free energy at 200, 300 and 400 °C with each gas at 1 bar, in eV": {"rev-vdW-DF2": [-3.09, -3.58, -3.67, -3.76], "r²SCAN+rVV10": [-3.39, -3.88, -3.97, -4.06], "optB88-vdW": [-3.12, -3.61, -3.7, -3.79], "RPBE": [-2.35, -2.84, -2.94, -3.02]}, "agreement": "The functionals agree on the sign at 300 °C, where they differ by up to 1.03 eV, or 29% of its mean size."}, "CH3OH": {"reaction": "CH3OH(g) → 1/4 CO2(g) + 3/4 CH4(g) + 1/2 H2O(g)", "electronic energy, and free energy at 200, 300 and 400 °C with each gas at 1 bar, in eV": {"rev-vdW-DF2": [-0.68, -0.99, -1.04, -1.09], "r²SCAN+rVV10": [-0.7, -1.01, -1.06, -1.11], "optB88-vdW": [-0.68, -0.99, -1.04, -1.1], "RPBE": [-0.78, -1.09, -1.15, -1.2]}, "agreement": "The functionals agree on the sign at 300 °C, where they differ by up to 0.11 eV, or 10% of its mean size."}}, "decomposition_in_the_gas": {"method": "Single points in Gaussian bases in our DFT code, on PBE0-D3(BJ) structures, for the single steps that a search with the learned potential OrbMol-v2 found likeliest. Saddles have transition-state theory's rates, and bonds that break without one a ceiling, from rejoining at every collision. The rates are for 10 Pa of the vapour in 100 Pa of N2, and are forward ones alone, so less is lost where the products rejoin. Surfaces, chains and routes of several steps aren't counted, and can be far faster. Against 5 measured rates of silanes' and aluminium alkyls' eliminations at high pressure, the rates were off by a mean factor of 18.1 in ωB97M-V, 19.8 in PBE0-D3(BJ) and 86.0 in r²SCAN-D4. As free-energy barriers, in ωB97M-V, 8 differences between them of over 0.2 eV (0.68 on average) were 29% off, and 100% had the right sign. So ωB97M-V missed our pass mark (tenfold, with differences under 50% off and 85% right in sign). No transition metal's rate was checked, nor the slowing at low pressure. These rates aren't in the simulation.", "CoCp(CO)2": {"fastest_at_400_°C": "CoCp(CO)2 → CoCp(CO) + CO", "doubts": ["Some of these results are doubtful; see the notes after them."], "log10 of a ceiling on the calculated channels' forward rate per second at 200, 300 and 400 °C": {"ωB97M-V": [4.1, 5.4, 6.0], "PBE0-D3(BJ)": [2.8, 4.5, 5.5], "r²SCAN-D4": [-2.6, 1.0, 3.4], "ωB97M(2)": [-14.5, -8.8, -4.8], "CCSD(T)": [-1.1, 2.2, 4.2]}, "notes_on_the_results": {"doubts": ["The fastest channel, CoCp(CO)2 → CoCp(CO) + CO, needs a change of spin, so its real rate may be lower by many powers of ten.", "ωB97M-V's energy of CoCp(CO)2 → CoCp(CO) + CO is 66 kJ/mol below CCSD(T)'s 187 (both electronic), so the main value is unsure.", "The energy of CoCp(CO)2 → CoCp(CO) + CO by ωB97M(2) lies 108 kJ/mol outside the other functionals' 121 to 201 (all electronic). Either side may be wrong."]}}, "CH3OH": {"fastest_at_400_°C": "CH3OH → CH3 + OH", "log10 of a ceiling on the calculated channels' forward rate per second at 200, 300 and 400 °C": {"ωB97M-V": [-27.2, -20.1, -15.0], "PBE0-D3(BJ)": [-26.3, -19.3, -14.4], "r²SCAN-D4": [-24.5, -17.9, -13.2], "ωB97M(2)": [-27.5, -20.3, -15.2], "CCSD(T)": [-26.8, -19.7, -14.8]}}}}, "simulated_growth": {"about": "Simulated every 25 °C. Growth is the metal's atoms a nm² in the last cycle, and counts from 0.15. It's unlimited, as in chemical vapour deposition, if it's over 30 or if a dose of the precursor by itself still deposits over a quarter as much after 200 to 1,900 s of it, on the shared steps, which lack any traps or routes that this cycle's add. That deposit may then still be changing, by tenfold or more. What one reactant deposits otherwise is named at about that share, and etching is a net loss of the metal. Such rates assume an endless supply of gas. Self-limited growth needn't be saturated, since the cycle may clear the residues that stop a reactant by itself. A window is where growth is self-limited, the metal's share of the deposit is within 9 at.% of the film's, the precursor doesn't go on depositing with its residues, and no foreign solid is named. One is named only if it's favoured at the end of every dose (in unlimited growth, of the precursor's), among the elements and the incomplete set of compounds, nearly all binary, that were calculated. The face also has to hold over one atom a nm² of each of its foreign elements, even if only in whole ligands, so a solid may be favoured within a window too. Of several, the one that gains most for each of its atoms is named, though another may be more stable. All four functionals put every checked deposition from a halide, a carbonyl or RuO4 too far uphill, by about half of its enthalpy's mean size, so a lack of growth, or etching, may be false even where they agree.", "doubt": "With no Hubbard U, rev-vdW-DF2 forms CoO from its elements with a static energy of -1.58 eV, 32% less in size than r²SCAN+rVV10's -2.33, so it may miss an oxide. The precursor's carbon has no sink in the model's main runs, so any that stays shuts the face, and limits the growth by assumption. A lack of deposition by the precursor alone, or a window's upper end, is therefore no sign that it's stable. In the other limit, if its carbon can also become graphite with no barrier, which may be too easy, the precursor alone first goes on depositing at 225 °C in rev-vdW-DF2. Only bare C atoms and chains become graphite, so any other fragments can jam the face, and delay that by over 100 K. Near or below the simulated amounts of C*, DFT's layers rebuild the face or react, so their saturation is unsure, and a real face may go on reacting.", "rev-vdW-DF2": {"outcomes": {"50 to 650 °C": "no growth of Co, with solid C favoured"}, "°C": [100, 150, 200, 250, 300, 350, 400], "Co in a cycle": [0, 0, 0, 0, 0, 0, 0], "Co from the precursor alone, with no sink for its carbon": [0, 0, 0, 0, 0, 0, 0], "Co from the precursor alone, if its residues can form solids, and its carbon graphite, with no barrier": [0, 0, 0.018, 4.1, 6.5, 16, 150], "C left in broken ligands by its first dose": [9.5, 17, 17, 17, 16, 16, 16], "at_400_°C_where_the_cycles_give_no_growth": {"left_on_each_nm2": {"C*": 6.5, "CCHCC*": 2.4}}}, "r²SCAN+rVV10": {"outcomes": {"50 to 600 °C": "no growth of Co, with solid C favoured", "625 to 650 °C": "self-limited growth, with solid C favoured"}, "°C": [100, 150, 200, 250, 300, 350, 400], "Co in a cycle": [0, 0, 0, 0, 0, 0, 0], "Co from the precursor alone, with no sink for its carbon": [0, 0, 0, 0, 0, 0, 0], "Co from the precursor alone, if its residues can form solids, and its carbon graphite, with no barrier": [0, 0, 0, 0.029, 6.4, 10, 55], "still_changing_in_the_last_cycle": "350 °C", "earlier_cycles_that_did_grow_where_the_last_doesn't,_if_ten_or_more": {"75 °C": 21}, "C left in broken ligands by its first dose": [11, 18, 18, 18, 17, 17, 17], "at_400_°C_where_the_cycles_give_no_growth": {"left_on_each_nm2": {"CCHCC*": 4.3, "C*": 0.086}, "most_limiting_step": "CH3OH* → CH3O* + H*, in the dose and purge of CH3OH. Its barrier on the bare face is 0.79 eV. Made ten times faster both ways, it raises the growth a few cycles later from 0.00027 to 0.0016, the most of 25 tried that pile up no residue. Over the last 20 of 200 more cycles the mean growth is 0.0016 with that haste, and 0.00027 without."}}, "optB88-vdW": {"outcomes": {"50 to 650 °C": "no growth of Co, with solid C favoured"}, "°C": [100, 150, 200, 250, 300, 350, 400], "Co in a cycle": [0, 0, 0, 0, 0, 0, 0], "Co from the precursor alone, with no sink for its carbon": [0, 0, 0, 0, 0, 0, 0], "Co from the precursor alone, if its residues can form solids, and its carbon graphite, with no barrier": [0, 0, 0, 0.14, 4.4, 17, 150], "C left in broken ligands by its first dose": [10, 17, 17, 17, 17, 16, 16], "at_400_°C_where_the_cycles_give_no_growth": {"left_on_each_nm2": {"C*": 4.5, "CCHCC*": 3.0}}}, "RPBE": {"outcomes": {"50 °C": "no growth of Co", "75 to 650 °C": "no growth of Co, with solid C favoured"}, "°C": [100, 150, 200, 250, 300, 350, 400], "Co in a cycle": [0.0097, 0.011, 0.011, 0, 0, 0, 0.021], "Co from the precursor alone, with no sink for its carbon": [0, 0.023, 0.014, 0.015, 0, 0, 0], "Co from the precursor alone, if its residues can form solids, and its carbon graphite, with no barrier": [0, 0.023, 0.014, 0.079, 0.82, 3.6, 32], "still_changing_in_the_last_cycle": "375 °C", "C left in broken ligands by its first dose": [0.02, 1.2, 10, 8.2, 7.4, 8.8, 9.8], "at_400_°C_where_the_cycles_give_no_growth": {"left_on_each_nm2": {"CCHCC*": 3.3, "C*": 2.6, "C2*": 0.22}}}, "rev-vdW-DF2, if every adsorbate crowds every other": {"50 to 650 °C": "no growth of Co, with solid C favoured"}}, "one_simulated_cycle": {"about": "Cycle 100 of rev-vdW-DF2's simulation at 400 °C, on each nm². Only the largest amounts are given.", "doses": [{"dose": "CoCp(CO)2", "gases_given_off_less_taken_up": {}, "left_after_its_purge": {"C*": 6.4, "CCHCC*": 2.4}}, {"dose": "CH3OH", "gases_given_off_less_taken_up": {}, "left_after_its_purge": {"C*": 6.5, "CCHCC*": 2.4}}]}, "simulated_window_up_to_400_°C": {"rev-vdW-DF2": "none", "r²SCAN+rVV10": "none", "optB88-vdW": "none", "RPBE": "none", "agreement": "No functional has one.", "rev-vdW-DF2, if every adsorbate crowds every other": "none"}}